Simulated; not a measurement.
{"material": "amorphous Ta₀.₆Al₀.₄O₂.₁ on 4H-SiC", "family": "amorphous insulators on GaN and silicon carbide", "design": {"channel": "4H-SiC", "host": "Ta", "guest": "Al", "share": 0.4, "nitrogen": 0}, "what": "one cell of amorphous Ta₀.₆Al₀.₄O₂.₁", "formula": "Al14Ta20O71", "method": "Quenched from the melt with the learned potential PET-MAD, which also gave the vibrations, and relaxed with its cell in r²SCAN (our DFT code). The gap with vibrations is from one snapshot, so its difference from the gap at rest is noisy. A gap is at Γ. It passes over one filled level for every 20 anions, and up to as many empty ones that are spread over fewer than ten atoms. The optical permittivity is from r²SCAN in VASP.", "check_against_measurements": {"summary": "Barriers for holes were compared with 18 photoemission values from three groups, mostly of simple oxides on GaN. A change of insulator within one group's values was 0.63 eV off, against 1.03 eV for predicting no change, but among the metal oxides alone it was hardly better than predicting no change. Barriers for electrons failed the same check (1.6 eV off, no better than no change), and oxynitrides, the interface's own dipole and the other properties are unchecked.", "properties": {"barrier for holes": {"bar": "missed, with an error in a change of 0.63 eV, where 0.5 was allowed and predicting no change gives 1.03", "least_change_taken_as_resolved": "0.65 eV"}}, "failed": {"barrier for electrons": "an error in a change of 1.63 eV, against a bar of 0.50 and 1.60 for predicting no change"}}, "caveats": ["The hybrid's gaps of these glasses can miss those of real films by about 2 eV either way. Silica's is 9.9 eV against a measured 8.9 (Afanas'ev and Stesmans, 2000), and MgO's barriers on GaN are 2.3 eV for holes and 0.1 for electrons, against a measured 1.2 and 2.8 (Supardan and colleagues, 2019)."], "caution": "Some of these results are doubtful; see the notes after them.", "quench_ps": 13.8, "partly_crystallised": false, "density_g_cm3": 5.338, "optical_permittivity_zz": 3.161, "gap_ev": {"r2scan": 3.979, "hse06": 5.099, "dielectric_dependent_pbe0": 6.511, "dielectric_dependent_pbe0_with_vibrations": 6.519}, "cations": {"Al": {"anions_around": 4.0, "median_bond_angstrom": 1.768}, "Ta": {"anions_around": 5.25, "median_bond_angstrom": 1.922}}, "largest_force_left_ev_angstrom": 0.055, "structure_from_learned_potential": {"lattice_angstrom": [[11.613, 0.0, 0.0], [0.0, 11.613, 0.0], [0.0, 0.0, 11.613]], "sites_fractional": [["O", 0.0586, 0.1636, 0.9221], ["Al", 0.6409, 0.1361, 0.7155], ["Ta", 0.0097, 0.0535, 0.0222], ["O", 0.5197, 0.718, 0.58], ["Al", 0.9702, 0.8549, 0.5184], ["O", 0.4624, 0.0781, 0.2376], ["O", 0.3273, 0.8418, 0.0593], ["Al", 0.5148, 0.6227, 0.6995], ["O", 0.9704, 0.7013, 0.8542], ["O", 0.3558, 0.3789, 0.5161], ["Ta", 0.0665, 0.4891, 0.5517], ["O", 0.2339, 0.2675, 0.7745], ["O", 0.2798, 0.2543, 0.2955], ["Ta", 0.8224, 0.5923, 0.4767], ["O", 0.4999, 0.2244, 0.4044], ["O", 0.6783, 0.9896, 0.2328], ["O", 0.5313, 0.8341, 0.9787], ["O", 0.6642, 0.4916, 0.1185], ["O", 0.9417, 0.7722, 0.0961], ["Ta", 0.3929, 0.3648, 0.3616], ["O", 0.6181, 0.7043, 0.1954], ["O", 0.7395, 0.5082, 0.5946], ["Ta", 0.8531, 0.3174, 0.3502], ["O", 0.4262, 0.2499, 0.9463], ["O", 0.8257, 0.8316, 0.2869], ["O", 0.5329, 0.4687, 0.682], ["O", 0.6276, 0.8824, 0.4517], ["O", 0.167, 0.9493, 0.5241], ["O", 0.721, 0.4504, 0.8567], ["O", 0.1394, 0.3544, 0.5861], ["O", 0.2128, 0.6541, 0.9747], ["Ta", 0.8744, 0.7955, 0.9402], ["Ta", 0.466, 0.7436, 0.1081], ["Ta", 0.5684, 0.1962, 0.236], ["O", 0.3033, 0.0971, 0.0858], ["O", 0.7745, 0.0676, 0.718], ["O", 0.9195, 0.9907, 0.5498], ["O", 0.9544, 0.9379, 0.9198], ["Ta", 0.6542, 0.5689, 0.9553], ["O", 0.7216, 0.2381, 0.2846], ["Ta", 0.2184, 0.2134, 0.1516], ["O", 0.8873, 0.2075, 0.4635], ["O", 0.1736, 0.0318, 0.7597], ["O", 0.2163, 0.3189, 0.0343], ["O", 0.9356, 0.443, 0.4639], ["O", 0.5533, 0.0706, 0.6098], ["Ta", 0.8763, 0.1313, 0.6097], ["Al", 0.0173, 0.6792, 0.7156], ["O", 0.4911, 0.8515, 0.2471], ["O", 0.8712, 0.0947, 0.0866], ["Ta", 0.243, 0.6325, 0.3115], ["Al", 0.1175, 0.1694, 0.7828], ["O", 0.3259, 0.1623, 0.5813], ["O", 0.4829, 0.3215, 0.2043], ["Ta", 0.5108, 0.8782, 0.58], ["Ta", 0.6336, 0.8999, 0.8762], ["O", 0.1449, 0.5771, 0.4495], ["Al", 0.5579, 0.1927, 0.933], ["O", 0.9113, 0.6144, 0.3201], ["O", 0.2605, 0.9487, 0.2751], ["Ta", 0.2019, 0.9027, 0.6774], ["Ta", 0.6402, 0.5461, 0.2686], ["O", 0.091, 0.1137, 0.1606], ["O", 0.9624, 0.3151, 0.2475], ["O", 0.3575, 0.8835, 0.648], ["Ta", 0.6639, 0.8414, 0.3032], ["Al", 0.1897, 0.8821, 0.3944], ["O", 0.5022, 0.6127, 0.0207], ["O", 0.0409, 0.8419, 0.3756], ["Al", 0.4493, 0.1238, 0.5131], ["O", 0.2839, 0.4746, 0.3062], ["O", 0.3108, 0.4601, 0.8618], ["Ta", 0.2541, 0.6009, 0.8277], ["Al", 0.2035, 0.804, 0.9682], ["O", 0.5763, 0.8786, 0.725], ["Al", 0.7322, 0.0425, 0.1011], ["Al", 0.2746, 0.2924, 0.6195], ["Al", 0.2552, 0.9609, 0.1232], ["O", 0.1215, 0.6862, 0.2243], ["O", 0.5917, 0.059, 0.8606], ["O", 0.2777, 0.7592, 0.4053], ["O", 0.6273, 0.1571, 0.0717], ["Al", 0.3036, 0.3169, 0.9065], ["O", 0.5109, 0.4904, 0.3416], ["O", 0.7402, 0.9244, 0.0072], ["Ta", 0.9627, 0.7462, 0.254], ["O", 0.7658, 0.6705, 0.994], ["O", 0.8651, 0.7445, 0.5093], ["O", 0.1358, 0.5766, 0.7108], ["O", 0.9448, 0.5831, 0.6229], ["Al", 0.411, 0.9616, 0.31], ["O", 0.1989, 0.7998, 0.8155], ["O", 0.9989, 0.1869, 0.6921], ["O", 0.7541, 0.4615, 0.3519], ["O", 0.0554, 0.8039, 0.6389], ["O", 0.3799, 0.6589, 0.7557], ["O", 0.6051, 0.6426, 0.8203], ["O", 0.1323, 0.9222, 0.0423], ["Ta", 0.674, 0.3991, 0.7064], ["O", 0.4249, 0.98, 0.4561], ["O", 0.6101, 0.2613, 0.8024], ["O", 0.6934, 0.663, 0.3876], ["O", 0.7675, 0.8216, 0.8198], ["O", 0.3624, 0.661, 0.2027], ["O", 0.729, 0.2622, 0.6275]]}, "structure_after_r2scan": {"lattice_angstrom": [[12.057, -0.02, 0.095], [-0.02, 12.052, 0.135], [0.095, 0.135, 10.989]], "sites_fractional": [["O", 0.0679, 0.1444, 0.9296], ["Al", 0.6573, 0.1866, 0.6716], ["Ta", 0.0151, 0.0377, 0.0348], ["O", 0.5042, 0.7146, 0.5742], ["Al", 0.9743, 0.8444, 0.5113], ["O", 0.4682, 0.0882, 0.2322], ["O", 0.323, 0.8286, 0.044], ["Al", 0.5025, 0.6259, 0.7039], ["O", 0.9533, 0.7101, 0.8425], ["O", 0.345, 0.3756, 0.5158], ["Ta", 0.0599, 0.4793, 0.5598], ["O", 0.2448, 0.2471, 0.7754], ["O", 0.2875, 0.2555, 0.2884], ["Ta", 0.8298, 0.5957, 0.4827], ["O", 0.4877, 0.232, 0.4037], ["O", 0.6826, 0.9851, 0.24], ["O", 0.5342, 0.8437, 0.9837], ["O", 0.6642, 0.5091, 0.1275], ["O", 0.945, 0.7686, 0.0858], ["Ta", 0.3899, 0.3703, 0.3538], ["O", 0.6071, 0.7075, 0.2064], ["O", 0.7411, 0.5353, 0.6152], ["Ta", 0.831, 0.3256, 0.3695], ["O", 0.4418, 0.2503, 0.9409], ["O", 0.8231, 0.8218, 0.2773], ["O", 0.5235, 0.4814, 0.6815], ["O", 0.6279, 0.8754, 0.4583], ["O", 0.1762, 0.948, 0.5201], ["O", 0.7062, 0.4664, 0.8703], ["O", 0.1324, 0.3493, 0.5963], ["O", 0.2071, 0.6379, 0.9863], ["Ta", 0.8656, 0.8066, 0.928], ["Ta", 0.463, 0.7497, 0.1118], ["Ta", 0.5663, 0.2079, 0.2406], ["O", 0.3075, 0.0767, 0.0719], ["O", 0.7841, 0.1165, 0.6914], ["O", 0.9231, 0.9728, 0.5405], ["O", 0.9571, 0.9385, 0.9185], ["Ta", 0.6514, 0.5876, 0.9605], ["O", 0.7064, 0.2414, 0.312], ["Ta", 0.2309, 0.1893, 0.1499], ["O", 0.9007, 0.2101, 0.4681], ["O", 0.1922, 0.0084, 0.7777], ["O", 0.2236, 0.2939, 0.0292], ["O", 0.9254, 0.44, 0.4794], ["O", 0.5526, 0.111, 0.6126], ["Ta", 0.912, 0.1128, 0.5991], ["Al", 0.0309, 0.6786, 0.7163], ["O", 0.4951, 0.8605, 0.2454], ["O", 0.8805, 0.079, 0.1014], ["Ta", 0.2331, 0.6276, 0.3098], ["Al", 0.1408, 0.1434, 0.7898], ["O", 0.3109, 0.1577, 0.5647], ["O", 0.4899, 0.3306, 0.1964], ["Ta", 0.5025, 0.8673, 0.5768], ["Ta", 0.6338, 0.9156, 0.8778], ["O", 0.1374, 0.5555, 0.4437], ["Al", 0.5722, 0.1976, 0.9302], ["O", 0.9112, 0.6106, 0.3158], ["O", 0.2756, 0.9392, 0.2726], ["Ta", 0.2039, 0.8902, 0.6781], ["Ta", 0.6355, 0.554, 0.2852], ["O", 0.1024, 0.1017, 0.1735], ["O", 0.9153, 0.334, 0.2423], ["O", 0.3532, 0.8677, 0.6518], ["Ta", 0.6671, 0.8386, 0.3019], ["Al", 0.1899, 0.874, 0.3883], ["O", 0.5005, 0.6229, 0.0263], ["O", 0.0439, 0.8439, 0.3627], ["Al", 0.4429, 0.1289, 0.5176], ["O", 0.2888, 0.4782, 0.2931], ["O", 0.3039, 0.4451, 0.8612], ["Ta", 0.2496, 0.5833, 0.8351], ["Al", 0.1934, 0.7837, 0.9755], ["O", 0.5691, 0.8909, 0.7195], ["Al", 0.7383, 0.0467, 0.1057], ["Al", 0.2636, 0.2826, 0.6111], ["Al", 0.2609, 0.9453, 0.1116], ["O", 0.1168, 0.6823, 0.2196], ["O", 0.5986, 0.0632, 0.8739], ["O", 0.2535, 0.7454, 0.4163], ["O", 0.6436, 0.1648, 0.0769], ["Al", 0.3168, 0.3041, 0.9021], ["O", 0.5075, 0.491, 0.3513], ["O", 0.7423, 0.9302, 0.0096], ["Ta", 0.9601, 0.7435, 0.2505], ["O", 0.7571, 0.6921, 0.9914], ["O", 0.8721, 0.744, 0.5031], ["O", 0.1318, 0.5662, 0.7164], ["O", 0.9528, 0.5891, 0.6222], ["Al", 0.4198, 0.9704, 0.3046], ["O", 0.1803, 0.7757, 0.8142], ["O", 0.0346, 0.1514, 0.6851], ["O", 0.7459, 0.4692, 0.3702], ["O", 0.0653, 0.796, 0.6257], ["O", 0.371, 0.6498, 0.766], ["O", 0.599, 0.6547, 0.8155], ["O", 0.1319, 0.9062, 0.0513], ["Ta", 0.6615, 0.4228, 0.7073], ["O", 0.435, 0.9849, 0.4604], ["O", 0.6328, 0.2715, 0.802], ["O", 0.6994, 0.6655, 0.397], ["O", 0.7657, 0.8481, 0.804], ["O", 0.3581, 0.6754, 0.2136], ["O", 0.6973, 0.3138, 0.5905]]}, "notes_on_the_results": {"known_limit": "Against 12 measured cases on GaN and SiC, ten of this method's conduction edges were within about 0.8 eV, as often high as low. MgO's was about 3 eV too low, and that of an oxide of Al and Ti 1.5 eV too high. So a change in the barrier for electrons between insulators was no better than predicting none. "}, "run_times": ["r²SCAN and HSE06 on the channel's crystal in our DFT code (8 atoms): 8 s on 16 vCPUs (Intel Xeon).", "melt, quench and vibrations of the glass with PET-MAD, 6 runs (105 atoms): 1,544 to 1,998 s each on 4 vCPUs (AMD EPYC, Intel Xeon).", "r²SCAN relaxation of the glass in our DFT code, 6 runs (105 atoms): 143 to 488 s each on 16 vCPUs (AMD EPYC).", "levels of the glass in our DFT code, once with HSE06 and twice with dielectric-dependent PBE0, 6 runs (105 atoms): 181 to 343 s each on 16 vCPUs (AMD EPYC).", "melt and quench of the insulator on the channel with PET-MAD, 10 runs (273 atoms): 668 to 1,260 s each on 16 vCPUs (AMD EPYC, Intel Xeon).", "r²SCAN relaxation of the stack in our DFT code, 10 runs (369 atoms): 158 to 408 s each on 16 vCPUs (AMD EPYC, Intel Xeon)."]}